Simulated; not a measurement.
{"formula": "La3Pt2P4", "space_group": "C2/m", "property": "relaxed structure and formation energy", "method": {"name": "r²SCAN", "program": "dft", "known_error": "On compounds other than oxides and halides in our tests, it missed measured formation enthalpies by 0.06 eV per atom and volumes by 1.6% on average. Its competing phases and elements may have used any of our builds. Put on one zero, their energies agreed within 0.13 meV per atom in nine of ten, but about one magnetic run in fifty ended in another state."}, "notes": ["A learned potential took the relaxation's first steps, and DFT finished it. No distortion of lower symmetry was looked for, except any that an order of spins or orbitals brings, so the crystal may be unstable against one.", "The values with spin–orbit coupling rest on a further run, with no atom moved. All the others leave it out.", "The hull is built from a list of measured and predicted phases of these elements, in the same method. Most of those were relaxed by a learned potential and then loosely by DFT, which in a few left the potential's cell as it was.", "In our tests the cohesive energies of 22 transition metals missed by 0.4 eV per atom on average, and a compound carries its elements' errors in proportion.", "The states at the Fermi level are averaged over about 0.1 eV.", "A label such as La1 counts that element's sites, in the structure's order.", "The formation energy is relative to double hcp La, fcc Pt and black P (measured enthalpies usually start from red P or else from white P, which lies higher).", "Our list of phases has no other structure of this formula, so none was compared."], "values": {"formation_energy_eV_per_atom": -1.389, "energy_above_hull_meV_per_atom": 127, "cohesive_energy_eV_per_atom": 5.47, "band_gap_eV": 0.0, "states_at_fermi_level_per_eV_per_atom": 0.41, "unenhanced_sommerfeld_coefficient_mJ_per_K2_per_mol_of_atoms": 0.98, "density_g_per_cm3": 8.2, "volume_Å3_per_atom": 20.96, "magnetic_order": "none", "formation_energy_with_spin_orbit_eV_per_atom": -1.38, "band_gap_with_spin_orbit_eV": 0.0, "states_at_fermi_level_with_spin_orbit_per_eV_per_atom": 0.43, "dimensions_of_bonding": 3, "is_polar": false, "nearest_neighbours_Å": {"P–P": 2.32, "Pt–P": 2.37, "La–P": 3.09}, "neighbours": {"La1": "8 P (2 at 3.12, 2 at 3.19 and 4 at 3.24 Å), 4 Pt at 3.24 Å and 4 La at 4.02 Å", "La2": "8 P at 3.09 to 3.27 Å, 4 Pt (1 at 3.10, 1 at 3.17 and 2 at 3.25 Å) and 7 La at 4.02 to 4.27 Å", "Pt": "3 P (1 at 2.37 and 2 at 2.39 Å) and 6 La at 3.10 to 3.25 Å [PtP₃ trigonal plane]", "P1": "1 P at 2.32 Å, 2 Pt at 2.39 Å and 6 La at 3.12 to 3.27 Å", "P2": "1 Pt at 2.37 Å, 2 P at 2.38 Å and 6 La at 3.09 to 3.24 Å"}, "lowest_mixture_of_other_formulas": [{"formula": "LaPtP", "space_group": "P6_3/mmc", "share_of_atoms": 0.5, "formation_energy_eV_per_atom": -1.553, "structure_is_from": "the Materials Project"}, {"formula": "LaP", "space_group": "Fm-3m", "share_of_atoms": 0.333, "formation_energy_eV_per_atom": -1.823, "structure_is_from": "the Materials Project"}, {"formula": "PtP2", "space_group": "Pa-3", "share_of_atoms": 0.167, "formation_energy_eV_per_atom": -0.794, "structure_is_from": "the Materials Project"}], "energy_above_that_mixture_meV_per_atom": 127}, "structure": {"cell": {"a": 11.018, "b": 4.236, "c": 8.144, "beta": 97.11}, "sites": [["La", "2a", 0, 0, 0], ["La", "4i", 0.3341, 0, 0.3284], ["Pt", "4i", 0.3908, 0, 0.7192], ["P", "4i", 0.061, 0, 0.3934], ["P", "4i", 0.2759, 0, 0.9468]], "relaxed_in": "r²SCAN", "before_relaxation": {"source": "a calculated one from the Alexandria database", "space_group": "C2/m", "cell": {"a": 10.951, "b": 4.293, "c": 8.112, "beta": 97.38}, "sites": [["La", "2a", 0, 0, 0], ["La", "4i", 0.3342, 0, 0.3275], ["Pt", "4i", 0.3898, 0, 0.7192], ["P", "4i", 0.0604, 0, 0.3924], ["P", "4i", 0.274, 0, 0.9506]]}}, "notes_on_the_results": {"notes": ["Through its 8 P, La1 shares faces with 6 La, edges with 6 La and 4 Pt, and corners with 8 La and 2 Pt. Through its 8 P, La2 shares faces with 6 La, edges with 6 La and 4 Pt, and corners with 8 La and 5 Pt. Through its 3 P, Pt shares edges with 6 La, and corners with 6 La and 2 Pt (Pt–P–Pt 124°).", "No lower state came from starting with parallel or opposed spins."]}, "run_times": {"relaxation_and_ground_state": ["The learned potential PET-MAD, first guess at the structure, which DFT may not use (9 atoms): 13 s on 4 vCPUs (Intel Xeon).", "r²SCAN single point, 4 runs (9 atoms): from 17 s (240 k-points, light settings) to 38 s (48 k-points, spin-polarised) on 4 vCPUs (Intel Xeon), summing to 99 s.", "r²SCAN single point, 10 runs: from 7 s (9 atoms, 200 k-points, spin-polarised, light settings) to 41 s (18 atoms, 120 k-points, spin-polarised, light settings) on 16 vCPUs, summing to 2.7 min.", "r²SCAN relaxation, 2 runs (9 atoms): 15 s (200 k-points, 6 steps) and 18 s (480 k-points, 5 steps) on 16 vCPUs (Intel Xeon).", "r²SCAN single point with band energies (9 atoms, 240 k-points, bands at 347 k-points): 29 s on 16 vCPUs (Intel Xeon).", "r²SCAN single point with density of states (9 atoms, 98 k-points, 784-point k-mesh for the density of states): 9 s on 16 vCPUs (AMD EPYC).", "r²SCAN+SOC single point with density of states (9 atoms, 98 k-points, 784-point k-mesh for the density of states): 52 s on 16 vCPUs (Intel Xeon).", "Together these used 83 vCPU-minutes."]}}